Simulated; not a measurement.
{"formula": "Cs2O", "space_group": "R-3m", "property": "point defect", "of": {"defect": "interstitial O"}, "method": {"name": "HSE06 supercell at one k-point, with the atoms held where r²SCAN+rVV10 left them after a search in PBEsol, and corrected for its size", "program": "VASP 6.6.1, with our DFT code for the band gap and the permittivities, and pydefect 0.10.1 for the correction"}, "notes": ["Charges from 0 to −2 were calculated, in a supercell of 48 atoms whose images lie 11.5 Å apart. There, at one mean-value k-point, away from Γ, VASP relaxed 13 defect structures with PBEsol, and then, with r²SCAN+rVV10, the best at each charge that the defect held. A relaxation stops, often at its first step in the second functional, once it is predicted to gain under 4 meV more in the first or 8 meV in the second, and that gain is counted. One that runs out of steps may have up to 50 meV left. The size correction (after Kumagai and Oba) uses a static permittivity of 5.5 to 13.6 by axis.", "Only the nearest neighbours are listed, so longer bonds may be left out.", "The remaining notes are on the crystal's structure and ground state.", "The gap in r²SCAN+rVV10 is typically 20 to 30% too narrow, by our tests."], "caution": "Some of these results are doubtful; see the notes after them.", "structure": {"cell": {"a": 4.132, "c": 19.421}, "sites": [["Cs", "6c", 0, 0, 0.2553], ["O", "3a", 0, 0, 0]], "relaxed_in": "r²SCAN+rVV10", "starting_structure": "a measured one from the Crystallography Open Database"}, "values": {"host_band_gap_eV": 2.26, "stable_charges": [0, -2], "further_charges_may_be_stable": true, "transition_levels": [{"charges": "0/-2", "above_valence_band_eV": 1.8, "below_conduction_band_eV": 0.47}]}, "ground_state": {"method": "r²SCAN+rVV10", "program": "our DFT code", "energy_above_hull_meV_per_atom": 0, "magnetic_order": "none"}, "notes_on_the_results": {"notes": ["VASP then ran HSE06 on three of the defect's structures and on the perfect cell, with the atoms held. Those are the states that were stable in r²SCAN or might become so, and the hybrid hasn't tested any other charge. The valence-band top is the perfect cell's highest level, moved by r²SCAN's step from its k-point to the true top, and the gap of 2.3 eV is HSE06's by our DFT code.", "As the Fermi level rises through the gap, the defect's charge goes from 0 to −2. (0/−2) lies 1.80 eV above the valence-band top and 0.47 eV below the conduction-band bottom. It takes more than one electron at once, but there the charge −1 lies 0.07 eV higher, so near that a negative U isn't shown. No positive state was found to be stable in the gap.", "Counting from the valence-band top, the study from r²SCAN+rVV10's energies, in the same gap, has (0/−1) at 1.67 eV; (−1/−2) at 1.75 eV.", "At a charge of −2, it has 6 Cs at 2.86 Å. At a charge of 0, it has 1 O at 1.48 Å, and one O atom has moved 0.7 Å away from it.", "At a charge of 0, HSE06 leaves a force of 0.7 eV/Å, net of any in the perfect cell, on an atom, so that state might gain up to some tenths of an eV by relaxing.", "No run was made at a positive charge, since the search stops where PBEsol shows no level of the defect's own for more holes, so such a state isn't ruled out."], "on_the_method": {"known_error": "This sort of defect wasn't checked systematically, but donors' levels deeper than 0.1 eV were 0.3 eV from measured ones on average, and anion vacancies' 0.5 eV."}}, "run_times": {"this_property": ["Our DFT code, r²SCAN single point, 2 runs (3 atoms): 4 s (108 k-points) and 6 s (500 k-points) on 4 vCPUs (AMD EPYC).", "Our DFT code, r²SCAN single point with band energies, 3 runs (3 atoms, 108 k-points): from 4 s (bands at 11 k-points) to 5 s (bands at 19 k-points) on 4 vCPUs (AMD EPYC), summing to 14 s.", "Our DFT code, HSE06 single point with band energies (3 atoms, 108 k-points, bands at 1 k-point): 6 s on 16 vCPUs (AMD EPYC).", "Our DFT code, r²SCAN single point with band energies (3 atoms, 196 k-points, bands at 4 k-points): 3 s on 4 vCPUs (AMD EPYC 9R45).", "Our DFT code, r²SCAN DFPT Γ-point phonons, permittivity and Born charges with their ground state (3 atoms, 196 k-points, further k-points of its own for the field's response): 29 s on 4 vCPUs (Intel Xeon Platinum 8488C).", "pydefect, finite-size charge corrections, 9 runs: 1 to 3 s each on 4 vCPUs, summing to 19 s.", "Its runs, timed or not, include those on the perfect crystal, and the semilocal search for the defect's structures."]}}